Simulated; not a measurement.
{"formula": "Cs2VSe3", "space_group": "Cmcm", "property": "magnetic ground state among collinear orders", "method": {"name": "r²SCAN+rVV10", "program": "dft", "known_error": "On insulators without a U in our tests, it told rightly whether a magnet has a net moment or is an antiferromagnet in 124 of 135, missed measured ordered moments by 0.4 μB on average, and gave an order to 9 of 22 that really have none. Its competing phases and elements may have used any of our builds. Put on one zero, their energies agreed within 0.13 meV per atom in nine of ten, but about one magnetic run in fifty ended in another state."}, "notes": ["The moments are spins alone, and a site's is that within a sphere whose radius is about 0.4 of its atom's shortest bond.", "A label such as Se1 counts that element's sites, in the structure's order.", "Without a U, the gap in r²SCAN+rVV10 of a compound with moments on an open d shell can be several times too narrow."], "caution": "Some of these results are doubtful; see the notes after them.", "values": {"magnetic_order": "ferromagnetic", "kind_of_order_is_decided_in_this_method": false, "net_moment_μB_per_formula_unit": 1.0, "magnetisation_T": 0.058, "site_moments_μB": {"V": 1.12, "Se1": -0.07, "Se2": -0.07}, "list_of_orders": [{"order": "spins opposed in none of the V–V pairs at 3.75 Å and half at 7.80 Å", "energy_meV_per_magnetic_atom": -0.1}, {"order": "parallel spins", "energy_meV_per_magnetic_atom": 0}, {"order": "spins opposed in none of the V–V pairs at 3.75 Å and all at 7.80 Å", "energy_meV_per_magnetic_atom": 0.0}, {"order": "spins opposed in 1/4 of the V–V pairs at 3.75 Å and half at 7.80 Å", "energy_meV_per_magnetic_atom": 15.5}, {"order": "spins opposed in all of the V–V pairs at 3.75 Å and all at 7.80 Å", "energy_meV_per_magnetic_atom": 62}]}, "structure": {"cell": {"a": 12.595, "b": 9.411, "c": 6.786}, "sites": [["Cs", "8g", 0.1556, 0.1666, 0.25], ["V", "4c", 0, 0.5851, 0.25], ["Se", "4c", 0, 0.8295, 0.25], ["Se", "8e", 0.3717, 0, 0]], "relaxed_in": "r²SCAN+rVV10", "starting_structure": "a calculated one from the Open Quantum Materials Database"}, "ground_state": {"method": "r²SCAN+rVV10", "program": "dft", "energy_above_hull_meV_per_atom": 22}, "notes_on_the_results": {"notes": ["By their coarse meshes of k-points, the list's energies can be several meV off.", "Another structure of this formula, one built by analogy with a form of CsRbVSe₃, in space group C2/m, lies 7 meV per atom below the crystal.", "The magnetic order is undecided, since the lowest states are too close to rank with confidence. One of them has opposed spins and no net moment, and the values are for another.", "No state is clearly lower than this one, of those found from nine collinear starts. The list's distances and energies, per V, are from rougher runs with fewer k-points, on the structure relaxed from parallel spins. With the full k-points, and relaxed only where that promised a gain, the best other state lies 0.1 meV per V lower. That is so slight that parallel spins are shown by convention. The gap depends on the order: in r²SCAN+rVV10 and on the same k-points, another state, with opposed spins and no net moment, has a gap that is 0.05 eV wider. The list leaves out further states, from +32 up."]}}